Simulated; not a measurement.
{"formula": "MgCdSi2P4", "space_group": "I-4", "property": "point defect", "of": {"defect": "Co on Mg's site"}, "method": {"name": "HSE06 supercell at one k-point, with the atoms held where r²SCAN left them after a search in PBEsol, and corrected for its size", "program": "VASP 6.6.1, with our DFT code for the band gap and the permittivities, and pydefect 0.10.1 for the correction", "known_error": "Twelve levels of V to Ni in five semiconductors, none an oxide or halide, lay 0.2 eV too near the valence band on average and up to 0.75."}, "notes": ["Charges from +3 to −3 were calculated, in a supercell of 48 atoms whose images lie 10.4 Å apart. There, at one mean-value k-point, away from Γ, VASP relaxed 33 defect structures with PBEsol, and then, with r²SCAN, the best at each charge that the defect held. A relaxation stops, often at its first step in the second functional, once it is predicted to gain under 4 meV more in the first or 8 meV in the second, and that gain is counted. One that runs out of steps may have up to 50 meV left. The size correction (after Kumagai and Oba) uses a static permittivity of 10.9 to 11.1 by axis.", "Where Co has a partly filled d or f shell, its levels are less sure, since its structures and spins are r²SCAN's, and a hybrid too can misplace such a shell.", "Only the nearest neighbours are listed, so longer bonds may be left out.", "The remaining notes are on the crystal's structure and ground state.", "The gap in r²SCAN is typically 20 to 30% too narrow, by our tests."], "structure": {"cell": {"a": 5.702, "c": 10.355}, "sites": [["Mg", "2a", 0, 0, 0], ["Cd", "2c", 0, 0.5, 0.25], ["Si", "2b", 0, 0, 0.5], ["Si", "2d", 0, 0.5, 0.75], ["P", "8g", 0.2056, 0.253, 0.6231]], "relaxed_in": "r²SCAN", "starting_structure": "a calculated one from the Open Quantum Materials Database"}, "values": {"host_band_gap_eV": 2.11, "stable_charges": [0, -1], "transition_levels": [{"charges": "0/-1", "above_valence_band_eV": 1.79, "below_conduction_band_eV": 0.32}]}, "ground_state": {"method": "r²SCAN", "program": "our DFT code", "energy_above_hull_meV_per_atom": 0, "magnetic_order": "none"}, "notes_on_the_results": {"notes": ["VASP then ran HSE06 on four of the defect's structures and on the perfect cell, with the atoms held. Those are the states that were stable in r²SCAN or might become so, and the hybrid hasn't tested any other charge. The valence-band top is the perfect cell's highest level, moved by r²SCAN's step from its k-point to the true top, and the gap of 2.1 eV is HSE06's by our DFT code.", "As the Fermi level rises through the gap, the defect's charge goes from 0 to −1. (0/−1) lies 1.79 eV above the valence-band top and 0.32 eV below the conduction-band bottom. No positive state was found to be stable in the gap (though the crossing (+1/0) lies only 0.07 eV inside the valence band).", "Counting from the valence-band top, the study from r²SCAN's energies, in the same gap, has (+1/0) at 0.26 eV; (0/−1) at 1.59 eV.", "At a charge of 0, with three unpaired electrons and 93% of the atoms' spin on one Co, it has 4 P at 2.37 Å, where Mg had 4 P at 2.54 Å. At a charge of −1, with two unpaired electrons and 97% of the atoms' spin on one Co, it has 4 P at 2.31 to 2.39 Å, where Mg had 4 P at 2.54 Å."]}, "run_times": {"this_property": ["Our DFT code, r²SCAN single point (8 atoms, 4×4×4 k-mesh): 4 s on 4 vCPUs (AMD EPYC 9R05).", "Our DFT code, HSE06 single point with band energies (8 atoms, 4×4×4 k-mesh, bands at 2 k-points): 31 s on 16 vCPUs (AMD EPYC).", "Our DFT code, r²SCAN single point with band energies (8 atoms, 5×5×5 k-mesh, bands at 4 k-points): 8 s on 4 vCPUs (Intel Xeon 6975P-C).", "Our DFT code, r²SCAN DFPT Γ-point phonons, permittivity and Born charges with their ground state (8 atoms, 5×5×5 k-mesh, further k-points of its own for the field's response): 2.2 min on 4 vCPUs (Intel Xeon Platinum 8488C).", "pydefect, finite-size charge corrections, 41 runs: 1 to 3 s each on 4 vCPUs, summing to 89 s.", "Its runs, timed or not, include those on the perfect crystal, and the semilocal search for the defect's structures."]}}